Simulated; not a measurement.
{"formula": "K3Y2NpS6", "space_group": "C2/m", "property": "band gap", "method": {"name": "HSE06, without phonons or spin–orbit coupling", "program": "dft", "known_error": "We have no test on such magnets, and in our tests on four magnetic dioxides of actinides HSE06 missed the measured gap by 0.3 eV on average."}, "notes": ["Whether the gap is direct is judged in the zone of the magnetic cell, which is twice as large as the crystal's primitive cell and folds its bands.", "Spin–orbit coupling, which is left out, splits a partly filled f shell, and may change this gap markedly.", "The remaining notes are on the crystal's structure and ground state.", "A partly filled 5f shell has several states in r²SCAN, and a calculation can end in one that is up to 0.1 eV per atom above the lowest, with another gap and another ranking of the magnetic orders.", "The ground state's moments on neptunium are the spins alone, without the orbital moments that spin–orbit coupling brings. The real moments on neptunium, and their order, may be quite different, or they may vanish.", "r²SCAN puts the filled 5f levels of neptunium too high and the empty ones too low, so the real gap may be much wider than r²SCAN's.", "r²SCAN+rVV10 can choose the wrong magnetic order, or give one to a crystal that really has none."], "structure": {"cell": {"a": 7.049, "b": 12.194, "c": 7.639, "beta": 107.84}, "sites": [["K", "2a", 0, 0, 0], ["K", "4g", 0, 0.3338, 0], ["Y", "4h", 0, 0.1662, 0.5], ["Np", "2d", 0, 0.5, 0.5], ["S", "4i", 0.2289, 0, 0.7059], ["S", "8j", 0.2389, 0.3304, 0.7058]], "relaxed_in": "r²SCAN+rVV10", "starting_structure": "a calculated one from the Alexandria database"}, "values": {"band_gap_eV": 2.04, "gap_type": "indirect", "least_direct_gap_eV": 2.08, "band_gap_with_spin_orbit_eV": null}, "ground_state": {"method": "r²SCAN+rVV10", "program": "dft", "energy_above_hull_meV_per_atom": 2, "band_gap_eV": 1.05, "band_gap_with_spin_orbit_eV": 0.96, "magnetic_order": "antiferromagnetic"}, "notes_on_the_results": {"notes": ["HSE06 with spin–orbit coupling isn't set up here for magnets. The change that the coupling makes in r²SCAN+rVV10 would leave a gap of 1.95 eV, but what it does to this partly filled shell there needn't hold in HSE06."]}, "run_times": {"this_property": ["HSE06 single point with band energies, 2 runs (24 atoms, 18 k-points, bands at 7 k-points, spin-polarised): 28 to 37 min each on 32 vCPUs.", "PBEsol+U single point, 2 runs (24 atoms, 4 k-points, spin-polarised): 19 to 59 s each on 4 vCPUs (Intel Xeon).", "PBEsol+U single point (24 atoms, 4 k-points, spin-polarised): 1.9 min on 16 vCPUs (Intel Xeon).", "PBEsol+U search for the lowest filling of the orbitals (24 atoms, 4 k-points, spin-polarised, light settings): 2.4 min on 4 vCPUs (Intel Xeon).", "Together these used 35 vCPU-hours."]}}